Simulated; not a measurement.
{"molecule": "SiPhF2", "what": "The cross section and rate for the ionisation of difluoro(phenyl)silicon by electrons, with its polarisability, in the gas", "formula": "C6H5F2Si", "ligands": {"Ph": "phenyl"}, "about": "Each species is calculated as one molecule in vacuum, in its lowest form found. Molecules are chosen to fill series, and some have never been made.", "series": ["The ions of SiF2X, in the gas", "The ions of SiPhX2, in the gas", "The ions of SiPhFₙ, in the gas"], "method": {"structure": "The lowest form found of the neutral, a doublet, from starts that the learned potential OrbMol-v2 proposed. It was relaxed in ωB97X-D3(BJ), in PySCF.", "cross_section": "The binary-encounter-Bethe (BEB) model of Kim and Rudd (Phys. Rev. A 50, 3954), a formula with no fitted constant, on the binding and kinetic energies of Hartree–Fock orbitals from PySCF 2.15.1. Those are in def2-TZVP. The level with the largest share (80%) of the orbital that ωB97X-D3(BJ)'s ion lacks is moved to ωB97M-V's vertical ionisation energy, as is any that lies above that, and the others keep Hartree–Fock's energies, which are often too deep. The rates depend strongly on those levels, so they're rougher than the peak. It's the total over all the ions that a collision gives, but leaves out excitation followed by autoionisation. Orbitals of like energies are listed together. Atoms beyond Ne have that basis uncontracted, and SBKJC core potentials, after Huo and Kim (Chem. Phys. Lett. 319, 576). Ionisation from those cores is left out.", "on_G₀W₀'s_levels": "The same sum, on ωB97X-D3(BJ)'s orbitals in that basis, with their binding energies from PySCF's G₀W₀ (density-fitted, by analytic continuation), and with no level moved. Each estimates a band of the photoelectron spectrum, without spin–orbit coupling, though beyond about 20 eV a real band often breaks up into satellites. Levels that DFT puts deeper than 40 eV only keep DFT's energies, and are marked so. A level's make-up is Löwdin's, in the free atoms' orbitals. Each spin has levels of its own, which only roughly stand for the ion's multiplets.", "dipole_and_polarisability": "ωB97M-V without its VV10 term, in PySCF, with all electrons in x2c-TZVPPall and diffuse functions. The polarisability is the electronic part alone, from the dipole in small static fields."}, "checks_against_measurements": ["On 13 measured peak cross sections of main-group molecules (etchants, CO2 and halides of Si, Ga, Ge and Sn), BEB on Hartree–Fock's levels is off by a mean of 1.54 Å² (20.6%), and it misses the limits that were set beforehand (20% in values, 50% in their differences, and 85% of those with the right sign). Its mean signed error is -9.8%, and its largest is 3.71 Å². Its differences between related molecules are 38% off, and 10 of the 11 that are clearly not zero have the right sign. On those 13, BEB on G₀W₀'s levels is off by 22.7%, and misses the limits too. On 7 more (alcohols, oxides of nitrogen and C2H2), which are too few to judge, the two are off by 12.5% and 20.6%, or 16.1% and 19.5% with a rough value for SiMe4.", "The rates, and the cross sections away from the peak, aren't checked.", "On 240 measured photoelectron bands up to 20 eV, of 50 small closed-shell molecules with no metal (matched in order), G₀W₀ is off by a mean of 0.24 eV (1.6%) and at most 1.0 eV, which passes the limit of 3% that was set beforehand. On 58 measured first bands of closed shells, many with heavy atoms, G₀W₀ is off by a mean of 0.15 eV (1.3%) and at most 0.5 eV, which passes the limit of 3% that was set beforehand. Radicals' aren't checked.", "On 16 measured polarisabilities (of hydrides, halides, three metallocenes and OsO4), ωB97M-V is off by a mean of 0.31 Å³ (3.6%), which passes the limit of 6% that was set beforehand, as do its trends. It had no case like this one, so this counts as unchecked."], "vertical_ionisation_energy_eV": {"ωB97M-V": 8.24, "PBE0-D3(BJ)": 8.37, "r²SCAN-D4": 8.29, "B2GP-PLYP-D3(BJ)": 8.31, "CCSD(T)": 8.37}, "Hartree–Fock_orbitals_[binding_eV,kinetic_eV,electrons]": [[9.6, 29.2, 1, "moved to the ionisation energy"], [10.1, 29.0, 3], [10.5, 28.8, 1], [13.1, 39.4, 1], [13.7, 37.6, 3], [14.2, 24.8, 2], [15.7, 38.5, 2], [16.3, 33.1, 2], [17.1, 48.1, 2], [17.4, 36.5, 2], [17.6, 80.2, 3], [18.2, 77.6, 2], [18.5, 66.8, 2], [18.9, 75.4, 1], [19.5, 78.8, 2], [19.6, 37.0, 2], [21.2, 61.8, 2], [22.8, 39.6, 4], [28.0, 42.1, 4], [31.6, 39.1, 2], [43.4, 102.6, 4], [306.0, 435.9, 12], [715.5, 1013.4, 4]], "BEB_cross_section_Å²": {"10 eV": 0.201, "12 eV": 0.921, "15 eV": 2.18, "20 eV": 4.93, "30 eV": 9.93, "50 eV": 14.5, "70 eV": 15.8, "100 eV": 15.8, "200 eV": 13.0, "500 eV": 7.85, "1000 eV": 4.82}, "its_peak": {"eV": 82, "Å²": 16.0}, "BEB_rate_coefficient_for_Maxwellian_electrons_m³_per_s": {"kT = 2 eV": {"value": 4.6e-16, "with_the_methods'_highest_and_lowest_ionisation_energies": [4.4e-16, 4.6e-16]}, "kT = 3 eV": {"value": 3.2e-15, "with_the_methods'_highest_and_lowest_ionisation_energies": [3.1e-15, 3.2e-15]}, "kT = 5 eV": {"value": 1.9e-14, "with_the_methods'_highest_and_lowest_ionisation_energies": [1.9e-14, 1.9e-14]}, "kT = 10 eV": {"value": 1e-13, "with_the_methods'_highest_and_lowest_ionisation_energies": [1e-13, 1e-13]}}, "on_G₀W₀'s_levels": {"G₀W₀_levels_[binding_eV,kinetic_eV,electrons,make-up]": [[8.7, 31.9, 1, "36% Si 3p, 24% C 2p"], [9.7, 30.2, 3, "97% C 2p"], [10.0, 31.2, 1, "85% C 2p"], [12.0, 41.9, 1, "65% C 2p"], [12.4, 41.1, 1, "62% C 2p"], [12.7, 38.1, 2, "69% C 2p, 29% H 1s"], [13.1, 27.6, 2, "90% C 2p"], [14.3, 45.6, 2, "58% C 2p, 22% F 2p"], [15.1, 46.7, 1, "54% C 2p, 26% F 2p"], [15.2, 53.4, 1, "44% C 2p, 38% F 2p"], [15.2, 77.8, 3, "81% F 2p"], [15.5, 70.6, 1, "70% F 2p, 22% C 2p"], [15.6, 45.8, 2, "82% C 2p"], [16.0, 66.9, 1, "71% F 2p"], [16.1, 52.2, 2, "38% F 2p, 26% C 2p"], [16.2, 55.0, 2, "44% F 2p, 22% C 2p"], [16.5, 72.1, 1, "86% F 2p"], [17.3, 78.2, 2, "86% F 2p"], [17.8, 39.2, 2, "44% C 2p, 23% F 2p"], [18.9, 52.0, 2, "45% F 2p, 26% C 2p"], [20.1, 39.8, 4, "50% C 2p, 29% C 2s"], [23.9, 42.8, 4, "60% C 2s, 27% C 2p"], [26.7, 39.7, 2, "72% C 2s"], [37.2, 102.9, 4, "86% F 2s"], [280.2, 435.4, 12, "99% C 1s", "DFT's"], [673.8, 1012.9, 4, "100% F 1s", "DFT's"]], "BEB_cross_section_Å²": {"10 eV": 0.181, "12 eV": 0.954, "15 eV": 2.53, "20 eV": 6.07, "30 eV": 11.8, "50 eV": 16.8, "70 eV": 18.1, "100 eV": 17.9, "200 eV": 14.6, "500 eV": 8.79, "1000 eV": 5.39}, "its_peak": {"eV": 80, "Å²": 18.2}, "BEB_rate_coefficient_for_Maxwellian_electrons_m³_per_s": {"kT = 2 eV": 4.9e-16, "kT = 3 eV": 3.7e-15, "kT = 5 eV": 2.3e-14, "kT = 10 eV": 1.2e-13}, "agreement": "Its first level, at 8.72 eV, is 6% above ωB97M-V's vertical ionisation energy. Its peak is 14% above that on Hartree–Fock's levels, and its rate at kT = 3 eV is 15% above theirs."}, "in_ωB97M-V": {"dipole_moment_D": 2.72, "mean_polarisability_Å³": 14.6}, "atoms_in_ωB97X-D3(BJ)_Å": "Si 0.000 0.000 0.000; C 2.778 -0.443 0.338; C 4.109 -0.487 -0.079; C 4.444 -0.114 -1.383; C 3.450 0.306 -2.270; C 2.119 0.350 -1.855; C 1.773 -0.018 -0.545; H 2.521 -0.730 1.362; H 4.889 -0.812 0.616; H 5.487 -0.151 -1.710; H 3.715 0.602 -3.289; H 1.344 0.685 -2.552; F -0.772 1.159 -0.793; F -0.056 0.365 1.560", "run_times": ["ωB97X-D3(BJ) relaxations of a neutral species, with its vibrations, and its single points in four functionals and with spin–orbit coupling, and its ions at that structure, its Hartree–Fock orbitals and its dipole in small fields, in PySCF (14 atoms): 979 s on 8 vCPUs (AMD EPYC).", "ωB97X-D3(BJ) single points of a neutral and its cation, with the neutral's Hartree–Fock orbitals and G0W0 levels, in PySCF (14 atoms): 129 s on 8 vCPUs (AMD EPYC)."]}